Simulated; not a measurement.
{"material": "amorphous SiO₂/largely crystalline HfO₂ with an oxide layer of 50% B and 50% Ba, at 10.9×10¹⁴ cations/cm²", "family": "thinner and thicker dipole layers between amorphous silica and largely crystalline hafnia", "design": {"dopant": "B", "codopant": "Ba", "share": 50, "cations": 12}, "added_cations_1e14_per_cm2": {"B": 5.44, "Ba": 5.44}, "method": "Learned potentials made this structure. NEP89 quenched the two films, and PET-MAD relaxed them, and then, with every mass set to 25 u, melted the middle of the stack at 5000 K, held it at 3200 K for 4.5 ps, cooled it to 1400 K in 9 ps and then to 100 K, and relaxed it. r²SCAN at 500 eV (PAW, Γ point, dipole correction) then relaxed it for up to 12 steps, towards 0.12 eV/Å. Atoms tagged 0 stayed where the potentials put them, and those tagged 2 moved as one body. The undoped stacks' and crystalline oxides' values were calculated beforehand in the DFT code, with the same PAW files. A threshold shift is the vacuum step of a blank, which is the same stack with a layer of HfO₂, less this stack's. The blank's layer has as many cations as this one. What HSE06 adds to the blank is taken from a blank with eight. No cell was tested for whether bonds still join the silica to the hafnia.", "check_against_measurements": "At this dose the method failed its check. With La, Al and Y, mean shifts from the blank were 0.37 V off, where predicting no shift gives 0.29, though the three came out in the measured order. From the stack with no layer, which wasn't the check's zero, they were 0.20 V off. The measured values were interpolated or scaled from other doses, and the other elements and quantities are unchecked at this one. No measured shift was compared for B. No measured shift was compared for Ba.", "limits": "There is no silicon channel, gate metal or fixed charge, and the layer was put at the interface by hand. The potentials have no explicit long-range electrostatics. PET-MAD's energies favour large dipoles more than r²SCAN's do, so it probably exaggerates differences between layers. The slab's free faces can set its gap. The melt's height is fixed by an assumed volume for each oxide, which the added thickness mostly repeats.", "note": "This is one small glass. Its step scatters from glass to glass by 0.6 to 1.2 V, depending on the layer, so only the mean of many is a prediction. A state's shares are as the DFT code divides it among the atoms, and another division would give other shares.", "zero_of_the_shifts": "The blank only adds HfO₂ to HfO₂, which should shift nothing, yet its vacuum step lies 0.41 ± 0.05 V from that of the stack with no layer, for an unknown cause. So the zero of these shifts is unsure by about that much, and those from the blank were mostly more negative than the measured ones.", "threshold_shift_of_all_cells_V": {"mean": -1.171, "standard_error": 0.091, "cells": 126, "mean_from_the_stack_with_no_layer": -0.758}, "r2SCAN": {"vacuum_step_hafnia_less_silica_eV": -0.495, "slab_gap_eV": 4.475, "highest_filled_state_shares": {"Si": 0.0, "O": 0.93, "Hf": 0.03, "B": 0.01, "Ba": 0.03}, "lowest_empty_state_shares": {"Si": 0.16, "O": 0.68, "Hf": 0.03, "B": 0.02, "Ba": 0.11}, "threshold_shift_V": -1.009, "largest_force_left_eV_per_angstrom": 0.097, "dopants": {"B": {"effective_coordination_number": 2.94, "oxygen_bond_angstrom": 1.374, "share_of_its_oxygens_on_Si": 0.07, "share_of_its_oxygens_on_Hf": 0.53}, "Ba": {"effective_coordination_number": 5.54, "oxygen_bond_angstrom": 2.702, "share_of_its_oxygens_on_Si": 0.17, "share_of_its_oxygens_on_Hf": 0.61}}, "Si_O_Si_bridges": 46, "oxygens_on_one_Si": 4, "O_O_bonds": 0}, "structure_from_the_learned_potentials": {"cell_angstrom": [10.5, 10.5, 30.0], "elements": "Si O Si O O O O O O Si O O Si O O O Si O O O Si O O O Si O O O O O Si O Si Si Si Si Si Si O O O O O Si Si O O O Si O O Si O Si Si O O Si O Si O O O O Si O O O O O Si O O Hf O O O O O O O O Hf Hf O Hf O O Hf O O O O O O O O O Hf Hf Hf Hf Hf Hf Hf O Hf O O O O O Hf Hf Hf Hf O O O Hf O O O Hf O O O Hf O O O O O Hf Hf O O O O Hf O Hf O O O O O B O O O O O Ba O O Ba B Ba Ba B O O O B O Ba B B O Ba", "tags": "001010011000010001111111000001010000111000110110110101100110010001101110211221221112112121212112221212111221111211212211222211222212122112121221111111111111111111111111111", "positions_angstrom": [[4.132, 8.754, 5.703], [2.688, 8.373, 5.001], [10.191, 9.457, 11.445], [7.721, 10.191, 6.064], [8.903, 8.576, 11.973], [3.812, 10.216, 6.311], [1.936, 1.716, 5.822], [4.196, 2.662, 10.008], [3.282, 8.061, 9.502], [5.612, 3.394, 6.415], [0.353, 2.418, 7.911], [10.269, 0.332, 6.418], [8.254, 7.881, 8.239], [9.396, 2.847, 10.094], [8.756, 3.938, 7.674], [3.432, 5.638, 8.121], [9.342, 2.672, 8.505], [2.297, 0.955, 10.731], [4.529, 6.239, 12.169], [6.651, 2.992, 10.631], [3.44, 7.332, 12.789], [5.506, 5.175, 10.029], [8.217, 1.714, 12.22], [1.525, 6.145, 9.783], [0.407, 1.832, 6.373], [3.043, 1.366, 8.091], [9.001, 9.326, 8.221], [4.945, 4.82, 5.992], [0.233, 7.231, 5.323], [0.572, 8.391, 10.599], [9.237, 6.753, 5.761], [3.749, 8.776, 11.972], [8.638, 3.799, 6.047], [2.546, 6.866, 8.746], [3.883, 5.871, 6.566], [1.753, 7.31, 5.849], [0.888, 6.86, 11.082], [6.804, 2.543, 12.212], [4.476, 10.392, 9.913], [9.83, 2.774, 5.546], [2.514, 5.866, 5.671], [5.71, 3.415, 8.019], [0.383, 2.051, 12.136], [1.601, 0.952, 12.217], [7.04, 8.724, 5.845], [7.096, 3.865, 13.191], [0.735, 10.052, 12.561], [8.46, 1.379, 8.027], [5.509, 3.573, 9.636], [9.685, 0.261, 10.639], [4.424, 7.41, 6.591], [8.554, 7.123, 11.278], [5.634, 8.903, 5.041], [5.74, 6.385, 11.087], [9.527, 1.762, 11.287], [9.16, 6.843, 7.384], [8.917, 5.226, 5.334], [3.499, 1.226, 9.662], [8.193, 7.314, 9.719], [3.354, 1.25, 6.522], [6.888, 8.104, 7.367], [9.922, 6.239, 11.48], [7.098, 3.296, 5.75], [4.581, 2.198, 6.011], [8.854, 0.055, 7.177], [2.547, 1.188, 13.469], [5.541, 1.834, 12.827], [1.863, 7.658, 7.468], [7.213, 6.39, 11.834], [5.635, 7.9, 10.438], [4.312, 8.858, 10.424], [8.114, 7.74, 5.098], [9.133, 1.554, 24.944], [6.72, 1.336, 19.669], [7.893, 5.08, 21.312], [6.324, 1.552, 24.995], [9.134, 5.056, 24.942], [7.96, 8.487, 21.399], [1.394, 3.303, 23.183], [3.889, 8.552, 24.946], [8.367, 7.222, 19.192], [3.097, 5.059, 21.314], [1.466, 8.773, 19.438], [10.428, 10.301, 24.571], [8.078, 1.508, 21.253], [4.098, 3.241, 20.789], [3.884, 1.559, 24.94], [10.351, 5.172, 20.57], [7.762, 1.554, 23.472], [8.029, 10.104, 19.458], [3.925, 6.802, 22.986], [2.811, 10.421, 19.259], [9.14, 8.555, 24.945], [3.394, 4.203, 17.047], [2.494, 1.937, 17.495], [3.881, 5.056, 24.946], [6.323, 5.052, 24.996], [3.919, 3.31, 22.986], [9.474, 3.321, 20.748], [5.178, 6.803, 24.571], [8.748, 8.51, 17.512], [2.513, 5.054, 23.47], [1.4, 1.632, 19.637], [9.312, 6.856, 20.902], [6.604, 8.411, 19.668], [6.644, 3.303, 23.182], [10.431, 6.803, 24.567], [10.456, 2.942, 19.036], [1.062, 3.573, 14.819], [7.578, 3.475, 19.659], [5.191, 8.595, 21.172], [9.17, 3.302, 22.988], [3.909, 6.885, 20.76], [4.27, 0.755, 17.558], [7.761, 5.054, 23.471], [4.128, 10.306, 20.906], [9.173, 10.302, 22.987], [1.075, 5.054, 24.993], [0.088, 1.631, 21.215], [9.416, 10.328, 20.881], [1.074, 1.552, 24.999], [6.33, 8.555, 24.997], [6.648, 10.302, 23.179], [5.174, 3.304, 24.569], [2.667, 3.429, 19.24], [5.324, 1.48, 21.215], [6.649, 6.804, 23.185], [5.181, 10.302, 24.57], [1.397, 10.304, 23.183], [3.924, 10.3, 22.988], [0.235, 8.041, 18.03], [9.174, 6.805, 22.985], [5.035, 2.394, 18.886], [2.516, 8.554, 23.471], [2.51, 1.554, 23.472], [2.745, 1.605, 21.262], [5.661, 4.508, 20.708], [1.4, 6.805, 23.177], [0.033, 8.466, 20.866], [10.424, 3.302, 24.572], [0.253, 0.001, 19.272], [7.766, 8.554, 23.472], [1.081, 8.552, 24.994], [5.412, 10.241, 19.21], [1.94, 6.812, 12.321], [7.204, 1.287, 17.659], [10.171, 5.369, 15.489], [2.978, 3.236, 17.866], [6.743, 8.473, 17.609], [3.689, 7.525, 14.325], [9.446, 3.94, 13.725], [4.872, 1.75, 15.964], [2.68, 8.622, 21.282], [3.634, 3.411, 14.286], [8.91, 10.346, 16.67], [5.362, 6.824, 19.38], [6.512, 3.564, 16.91], [8.156, 4.348, 13.883], [0.899, 5.347, 18.093], [4.722, 10.28, 14.164], [8.933, 5.989, 15.469], [2.656, 7.139, 19.13], [8.716, 2.153, 16.084], [8.741, 7.15, 16.071], [8.279, 1.095, 16.799], [7.872, 5.31, 14.86], [0.518, 1.142, 15.544], [6.968, 4.388, 20.532], [10.447, 4.255, 14.654], [3.81, 9.691, 16.545], [4.423, 7.319, 16.934]]}, "structure_after_r2SCAN": {"cell_angstrom": [10.5, 10.5, 30.0], "elements": "Si O Si O O O O O O Si O O Si O O O Si O O O Si O O O Si O O O O O Si O Si Si Si Si Si Si O O O O O Si Si O O O Si O O Si O Si Si O O Si O Si O O O O Si O O O O O Si O O Hf O O O O O O O O Hf Hf O Hf O O Hf O O O O O O O O O Hf Hf Hf Hf Hf Hf Hf O Hf O O O O O Hf Hf Hf Hf O O O Hf O O O Hf O O O Hf O O O O O Hf Hf O O O O Hf O Hf O O O O O B O O O O O Ba O O Ba B Ba Ba B O O O B O Ba B B O Ba", "tags": "001010011000010001111111000001010000111000110110110101100110010001101110211221221112112121212112221212111221111211212211222211222212122112121221111111111111111111111111111", "positions_angstrom": [[4.132, 8.754, 5.703], [2.688, 8.373, 5.001], [10.133, 9.512, 11.408], [7.721, 10.191, 6.064], [8.861, 8.623, 11.965], [3.812, 10.216, 6.311], [1.936, 1.716, 5.822], [4.166, 2.741, 9.987], [3.286, 8.076, 9.473], [5.612, 3.394, 6.415], [0.353, 2.418, 7.911], [10.269, 0.332, 6.418], [8.254, 7.881, 8.239], [9.369, 2.887, 10.083], [8.756, 3.938, 7.674], [3.432, 5.638, 8.121], [9.342, 2.672, 8.505], [2.243, 1.05, 10.686], [4.448, 6.345, 12.099], [6.65, 3.105, 10.592], [3.369, 7.452, 12.719], [5.469, 5.257, 9.994], [8.144, 1.862, 12.248], [1.49, 6.182, 9.764], [0.407, 1.832, 6.373], [3.043, 1.366, 8.091], [9.001, 9.326, 8.221], [4.945, 4.82, 5.992], [0.233, 7.231, 5.323], [0.48, 8.453, 10.512], [9.237, 6.753, 5.761], [3.69, 8.883, 11.91], [8.638, 3.799, 6.047], [2.546, 6.866, 8.746], [3.883, 5.871, 6.566], [1.753, 7.31, 5.849], [0.826, 6.936, 11.029], [6.73, 2.69, 12.187], [4.452, 10.46, 9.885], [9.83, 2.774, 5.546], [2.514, 5.866, 5.671], [5.71, 3.415, 8.019], [0.303, 2.094, 12.143], [1.548, 1.018, 12.171], [7.04, 8.724, 5.845], [6.945, 4.025, 13.159], [0.721, 10.096, 12.478], [8.46, 1.379, 8.027], [5.484, 3.649, 9.618], [9.56, 0.322, 10.657], [4.424, 7.41, 6.591], [8.509, 7.172, 11.273], [5.634, 8.903, 5.041], [5.693, 6.471, 11.054], [9.442, 1.828, 11.302], [9.16, 6.843, 7.384], [8.917, 5.226, 5.334], [3.483, 1.295, 9.661], [8.154, 7.328, 9.711], [3.354, 1.25, 6.522], [6.888, 8.104, 7.367], [9.879, 6.295, 11.444], [7.098, 3.296, 5.75], [4.581, 2.198, 6.011], [8.854, 0.055, 7.177], [2.475, 1.325, 13.412], [5.436, 1.978, 12.708], [1.863, 7.658, 7.468], [7.153, 6.469, 11.823], [5.625, 7.993, 10.416], [4.287, 8.926, 10.383], [8.114, 7.74, 5.098], [8.945, 2.061, 24.638], [6.54, 1.827, 19.378], [7.703, 5.583, 20.994], [6.136, 2.058, 24.688], [8.946, 5.563, 24.636], [7.772, 8.977, 21.09], [1.206, 3.81, 22.877], [3.701, 9.059, 24.639], [8.176, 7.698, 18.878], [2.908, 5.557, 21.005], [1.274, 9.265, 19.124], [10.24, 10.808, 24.265], [7.905, 2.017, 20.942], [3.908, 3.735, 20.488], [3.696, 2.066, 24.634], [10.173, 5.68, 20.274], [7.573, 2.06, 23.166], [7.848, 10.592, 19.168], [3.737, 7.309, 22.68], [2.623, 10.925, 18.968], [8.952, 9.061, 24.639], [3.316, 4.637, 16.742], [2.325, 2.414, 17.186], [3.693, 5.563, 24.64], [6.135, 5.559, 24.69], [3.731, 3.816, 22.68], [9.29, 3.826, 20.448], [4.99, 7.31, 24.265], [8.543, 8.954, 17.185], [2.324, 5.561, 23.164], [1.211, 2.136, 19.347], [9.124, 7.353, 20.598], [6.415, 8.896, 19.388], [6.456, 3.81, 22.876], [10.243, 7.31, 24.261], [10.272, 3.452, 18.739], [0.915, 3.988, 14.662], [7.407, 3.976, 19.334], [5.005, 9.101, 20.887], [8.982, 3.809, 22.682], [3.706, 7.385, 20.482], [4.057, 1.149, 17.317], [7.573, 5.56, 23.165], [3.942, 10.8, 20.617], [8.985, 10.808, 22.681], [0.886, 5.56, 24.687], [-0.094, 2.137, 20.913], [9.234, 10.824, 20.576], [0.886, 2.059, 24.692], [6.142, 9.061, 24.691], [6.459, 10.809, 22.873], [4.985, 3.81, 24.263], [2.496, 3.933, 18.914], [5.144, 1.968, 20.92], [6.461, 7.311, 22.879], [4.993, 10.808, 24.264], [1.209, 10.81, 22.877], [3.736, 10.807, 22.682], [0.036, 8.518, 17.727], [8.986, 7.311, 22.679], [4.822, 2.848, 18.589], [2.328, 9.061, 23.165], [2.322, 2.06, 23.166], [2.557, 2.114, 20.956], [5.486, 4.96, 20.403], [1.212, 7.312, 22.871], [-0.156, 8.956, 20.541], [10.236, 3.809, 24.265], [0.076, 0.505, 18.967], [7.577, 9.06, 23.166], [0.892, 9.058, 24.688], [5.237, 10.714, 18.923], [1.872, 6.934, 12.266], [7.036, 1.782, 17.39], [10.014, 5.828, 15.211], [2.847, 3.689, 17.562], [6.548, 8.927, 17.313], [3.604, 7.646, 14.248], [9.304, 4.278, 13.544], [4.716, 2.078, 15.713], [2.482, 9.132, 20.972], [3.47, 3.658, 14.07], [8.684, 10.808, 16.371], [5.192, 7.288, 19.15], [6.264, 4.02, 16.633], [8.008, 4.629, 13.755], [0.734, 5.81, 17.798], [4.701, 10.468, 14.084], [8.764, 6.423, 15.181], [2.471, 7.625, 18.837], [8.55, 2.629, 15.809], [8.554, 7.629, 15.693], [8.094, 1.579, 16.518], [7.708, 5.666, 14.648], [0.351, 1.529, 15.352], [6.792, 4.876, 20.212], [10.301, 4.656, 14.457], [3.567, 10.057, 16.362], [4.228, 7.645, 16.754]]}, "run_times": ["melt and quench of 2 cells with the learned potential PET-MAD, 64 runs (171 atoms): 2,115 to 7,243 s each on 4 vCPUs (AMD EPYC, Intel Xeon).", "r²SCAN relaxation, 126 runs (171 atoms): 145 to 894 s each on 16 vCPUs (AMD EPYC, Intel Xeon).", "HSE06 single point, 4 runs (171 atoms): 556 to 896 s each on 16 vCPUs (AMD EPYC, Intel Xeon)."]}